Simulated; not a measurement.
{"formula": "TaCuZn2", "space_group": "P4mm", "property": "electric field gradients and quadrupole couplings", "method": {"name": "r²SCAN", "program": "dft", "known_error": "In our tests on 74 crystals, 83 quadrupole couplings of various elements lay typically 10% from the measured ones, and within 25% four times in five, though small ones can be far off."}, "notes": ["The gradients are for atoms at rest. Vzz is the tensor's principal value of largest size. A coupling is the size of eQVzz/h, for the isotope's tabulated quadrupole moment Q (Stone, IAEA, INDC(NDS)-0833, 2021). A site's number counts its element's sites in the structure's order.", "Spin–orbit coupling is left out, which can move the gradients at and beside Ta. In our tests it moved some heavy elements' by next to nothing, and Bi's in Bi₂Se₃ by over half."], "caution": "Some of these results are doubtful; see the notes after them.", "structure": {"cell": {"a": 2.821, "c": 7.14}, "sites": [["Ta", "1a", 0, 0, 0], ["Cu", "1b", 0.5, 0.5, 0.2624], ["Zn", "1a", 0, 0, 0.4777], ["Zn", "1b", 0.5, 0.5, 0.723]], "relaxed_in": "r²SCAN", "starting_structure": "a calculated one from the Alexandria database"}, "values": {"sites": {"Ta": {"Vzz_1e21_V_per_m2": 16.6, "asymmetry": 0.0, "isotope": "181Ta", "quadrupole_coupling_size_MHz": 1270, "highest_NQR_line_MHz": 272}, "Cu": {"Vzz_1e21_V_per_m2": -0.73, "asymmetry": 0.0, "Vzz_axis": "along c", "isotope": "63Cu", "quadrupole_coupling_size_MHz": 3.91, "highest_NQR_line_MHz": 1.95}, "Zn1": {"Vzz_1e21_V_per_m2": 0.11, "asymmetry": 0.0, "isotope": "67Zn", "quadrupole_coupling_size_MHz": 0.316, "highest_NQR_line_MHz": 0.095}, "Zn2": {"Vzz_1e21_V_per_m2": -1.21, "asymmetry": 0.0, "isotope": "67Zn", "quadrupole_coupling_size_MHz": 3.56, "highest_NQR_line_MHz": 1.07}}}, "ground_state": {"method": "r²SCAN", "program": "dft", "energy_above_hull_meV_per_atom": 87, "magnetic_order": "none"}, "notes_on_the_results": {"notes": ["By Löwdin's projections, Cu's d orbitals hold 9.72 electrons, and dxy + dx²−y² − (dxz + dyz)/2 − dz² is +0.02, with z along the axis of Vzz. These counts move charge from anions to cations, so they compare only between sites with like neighbours, and to about 0.03 electron. A positive imbalance makes Vzz more positive, but uneven p orbitals, which aren't counted, often outweigh it.", "At Ta, Zn1 and Zn2, a coarser mesh of k-points may change the gradient by up to a quarter, or by 0.04 × 10²¹ V/m² where it is small."]}, "run_times": {"this_property": ["r²SCAN single point with electric field gradients (4 atoms, 17,248 k-points): 16 s on 16 vCPUs (AMD EPYC).", "r²SCAN single point with electric field gradients (4 atoms, 7,056 k-points): 73 s on 4 vCPUs (Intel Xeon).", "r²SCAN single point (4 atoms, 3,888 k-points): 63 s on 4 vCPUs (Intel Xeon).", "Together these used 13 vCPU-minutes."]}}